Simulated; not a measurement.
{"defect": "interstitial B", "place": "0.0 Å into the amorphous SiO₂ from interface 3, the second interface of SiO₂ with HfO₂", "stack": "HfO₂/SiO₂ on Si(001) (model 2)", "series": ["an interstitial at one place by the interface (at atom O236) in a stack of HfO₂/SiO₂ on Si(001) (model 2), by its element"], "model": "The clean cell has 289 atoms and is 10.9 × 10.9 Å in the plane. It repeats 16 Å of Si, 6 Å of amorphous SiO₂, 11 Å of amorphous HfO₂ and 6 Å of amorphous SiO₂, with no vacuum. The cell is a periodic stack of 16 Å of Si(001), at its own r²SCAN lattice in the plane, and 11 Å of amorphous HfO₂, of about 9.3 g/cm³, with 6 Å of amorphous SiO₂ between them on each side. The channel's two faces have 24 Si–O and 4 Si–H bonds, and 2 Si–Si between their own atoms. The film has just enough oxygen to close every shell. The learned potentials NEP89 and PET-MAD melted the film and cooled it over about 160 ps, with restraints that kept the faces' chosen bonds, the layers and a small dipole, and kept it from crystallising. It was chosen from several such quenches for a clean gap and a weak field in the channel, in r²SCAN. r²SCAN made and undid 48 defects in it, to let it settle, and relaxed its atoms and its period. A real interface has many local structures, and this is only one model. The disorder of so small a cell leaves a built-in field of about 0.6 V/nm in the film, in HSE06, which shifts its levels with depth.", "method": "Plane-wave PAW DFT in our DFT code, with waves that fade out about a cutoff of 510 eV and end at 561, the one k-point (¼, ¼, ¼) and 0.01 eV of Gaussian smearing. The meta-GGA r²SCAN and the screened hybrid HSE06 each relaxed all the atoms, at a fixed lattice. The learned potential PET-MAD, which knows no charge, relaxed 142 starts near this site and proposed 31 forms. Rough neutral single points, and then the relaxed states' orbitals, suggested which charges could be stable with the Fermi level between about -1.6 and 2.7 eV on HSE06's scale below. No charge past ±4 was tried, nor past ±2 in a cell that differs from the clean one only by an O atom or an added H. r²SCAN relaxed the likeliest forms, and some that were built by rule, with the charge +3, +2, +1, 0 or −1. In each charge that it held, it also relaxed any new form among the lowest two that another learned potential found from those forms and 32 or more distortions. That search had two rounds, whose starts and forms are counted together, repeats included. The second had more and other distortions, and handed up to twice as many forms to r²SCAN. HSE06 relaxed the lowest of them and further starts, with the charge +3, +2, +1, 0 or −1. Each charge's lowest state was then solved again, in every functional, with a free spin and a search for lower electronic states. A charge counts only if it stays at the defect. Its periodic images are removed by this study's own solution of Komsa and Pasquarello's model, with a Gaussian charge and a fitted dipole between layers of calculated permittivity, lined up at the far atoms. As a check, HSE06 relaxed each state again in a cell of twice the area, without that search. A layer's band edges are calculated apart, in the same functional on a k-mesh, and lined up by the potential at its inner atoms. They are the bulk material's, and lack a thin layer's confinement, though a monolayer's are those of the lone sheet. A crystal's have r²SCAN's shift from spin–orbit coupling, which nothing else has, and a glass's lie in the tails of its bands. No energy has vibrations or temperature.", "known_errors": "Against 10 measured levels of dangling bonds at Si and SiC under SiO₂, HSE06 was 0.58 eV off on average (28% of the gap). That failed our check, as it did no better between like cases than predicting no change. On Si its +1/0 levels were on average 0.31 eV too low (28%), and its 0/−1 levels 0.13 eV too high (12%). On SiC those of a C adatom over a second-layer C, which may not be the measured centre, were 2.01 eV too high (62%). Against 46 measured levels of main-group defects in bulk crystals, placed in the middle of such stacks' channels, HSE06 gave a value for 43, and was 0.13 eV off on average (7% of the gap). That missed our marks, but beat predicting no change between like cases. Against 24 measured levels of transition metals placed likewise, HSE06 was 0.18 eV off on average (13% of the gap). That passed our check. Against 9 measured levels in insulators, which are less surely assigned, HSE06 gave a value for 7, and was 0.54 eV off on average (8% of the insulator's calculated gap), mostly too low. That missed our marks, but beat predicting no change between like cases. Against 36 measured valence offsets at insulators, HSE06 was 0.73 eV off on average (36% of their size), mostly too low. That missed our marks, but beat predicting no change between like cases. HSE06's isotropic hyperfine couplings were a median of 22% from 9 measured ones. That missed our marks, but beat predicting no change between like cases. This stack's HSE06 barrier for holes from Si into amorphous SiO₂, as a mean over its interfaces, is 0.63 eV (14%) under the median of 4 laboratories' measurements. This stack's HSE06 barrier for holes from amorphous HfO₂ into amorphous SiO₂, as a mean over its interfaces, is 0.32 eV (32%) under the median of 2 laboratories' measurements. This stack's HSE06 barrier for electrons from the valence edge of Si into amorphous SiO₂, as a mean over its interfaces, is 0.60 eV (14%) under the median of 2 laboratories' measurements. A 4×4 k-mesh moved r²SCAN's formation energies of seven defects by up to 0.03 eV (about 1%) in a stack on Si that is 12 Å wide, and a Si vacancy's by 0.18 eV (about 5%) in one of 11 Å. The search for forms had one round unless the method says two, and it can miss a lower one, above all in a glass. After one round, a harder search put some charge over 0.1 eV lower in r²SCAN in 18 of 70 random defects, by 0.55 eV on average (19% of those formation energies) and up to 1.3. After two, a third round did so in 8 of 50 others, by 0.47 eV on average (23% of those formation energies) and up to 1.0. A state with fewer than two unpaired electrons had our DFT code's light search for lower electronic states, and its standard one lowered none of 180 such states. In 139 defects, VASP's r²SCAN levels on the same structures differed by 0.02 eV on average (0.8% of the first layer's HSE06 gap).", "notes": ["In HSE06 the search found a lower electronic state for charge −1, whose energy is given without a relaxation of its own.", "In r²SCAN the search found a lower electronic state for charge −1, whose energy is given without a relaxation of its own.", "In HSE06 these atoms have left their sites in the clean stack, by up to 2.1 Å: in charge +3, Si130; in charge +1, Si130 and O189. The energies and levels of such a charge include that rearrangement.", "In charge −1 the atoms ended in different forms in HSE06 and r²SCAN, so part of their difference is one of structure.", "In HSE06's charge +1 the added atom has pushed one of the stack's own over 2 Å away. The place given is the added atom's, and the trap may lie several Å from it.", "In HSE06 a small part of charge −1 lies in the stack's own bands.", "A cell of twice the area moves HSE06's energy of charge +3 by +0.35 eV, +2 by +0.17 eV and +1 by +0.49 eV, so the values aren't converged to better than that.", "In HSE06 charge −1 has a partly filled orbital.", "The defect may have further levels in its own layer's wider gap, since a charge whose orbital lies in the bands of Si can't be kept on it here.", "In charge +3 it lies 1.6 Å into the amorphous SiO₂ from interface 3, the second interface of SiO₂ with HfO₂.", "In charge +2 it lies 1.9 Å into the amorphous SiO₂ from interface 3, the second interface of SiO₂ with HfO₂.", "In charge +1 it lies 1.3 Å into the amorphous SiO₂ from interface 3, the second interface of SiO₂ with HfO₂.", "At a level outside the gap of Si, one of the two charges would in time give its carrier to those bands. It stays at the defect here, since this thin cell's gap is wider or its own atoms hold it."], "conventions": "Edges, levels and orbitals count from each functional's own valence edge of Si, where that layer comes nearest to the defect. A formation energy has the Fermi level there, and exchanges atoms with α-rhombohedral B. A solid element has its r²SCAN structure, a dense k-mesh, and no spin unless it's Cr, Mn, Fe, Co or Ni. Atoms keep their numbers in the clean stack. The near atoms' places count from the defect's centre, with z across the layers. Each is at its periodic image nearest that, so a bond may cross the cell's edge. An IAO charge is an atom's charge in our DFT code's intrinsic atomic orbitals. A distortion includes any shift of whole layers against each other, which so small a cell can exaggerate.", "band_edges_eV": {"HSE06": {"Si": {"valence": 0.0, "conduction": 1.13}, "amorphous HfO₂": {"valence": -2.75, "conduction": 2.81}, "amorphous SiO₂": {"valence": -3.59, "conduction": 3.89}}, "HISS": {"Si": {"valence": 0.0, "conduction": 1.41}, "amorphous HfO₂": {"valence": -3.12, "conduction": 3.23}, "amorphous SiO₂": {"valence": -4.09, "conduction": 4.45}}, "TASK": {"Si": {"valence": 0.0, "conduction": 1.0}, "amorphous HfO₂": {"valence": -2.51, "conduction": 2.81}, "amorphous SiO₂": {"valence": -3.35, "conduction": 5.14}}, "r²SCAN": {"Si": {"valence": 0.0, "conduction": 0.76}, "amorphous HfO₂": {"valence": -2.27, "conduction": 2.17}, "amorphous SiO₂": {"valence": -3.01, "conduction": 3.35}}, "G₀W₀ from HSE06, in the bulk crystal, on HSE06's scale, with no like correction to the defect's levels": {"known_error": "G₀W₀'s edges aren't shown to be better than the hybrids'. It has no vertex terms or vibrations, its gap of Si is 1.41 eV, or 26% over the 1.12 measured at room temperature, and a start from r²SCAN made seven crystals' gaps 6 to 15% narrower.", "Si": {"valence": -0.55, "conduction": 0.86}}}, "lowest held charges as the Fermi level rises through the gap of Si": {"HSE06": ["+1"], "HISS": ["+1"], "TASK": ["+1"], "r²SCAN": ["+1"]}, "charge_transition_levels": [{"charges": "+3/+2", "eV": {"HSE06": 0.09, "HISS": 0.08, "TASK": -0.25, "r²SCAN": -0.24}, "against Si": {"in the gap": ["HSE06", "HISS"], "under the valence edge": ["TASK", "r²SCAN"]}, "in_HSE06": {"both_charges_can_be_the_lowest": false, "mass_weighted_distortion_angstrom_root_u": 16.2, "note": "The two charges differ in their bonds, so the distortion and any relaxation energy include that rebonding, which may have a barrier.", "from the edges of Si, eV": {"over_valence": 0.09, "under_conduction": 1.04}, "from the edges of amorphous HfO₂, eV": {"over_valence": 2.84, "under_conduction": 2.72}, "from the edges of amorphous SiO₂, eV": {"over_valence": 3.68, "under_conduction": 3.8}, "eV in a cell of twice the area": -0.09}}, {"charges": "+3/+1", "eV": {"HSE06": -0.81, "HISS": -0.7, "TASK": -0.82, "r²SCAN": -1.03}, "against Si": {"under the valence edge": ["HSE06", "HISS", "TASK", "r²SCAN"]}, "in_HSE06": {"both_charges_can_be_the_lowest": true, "mass_weighted_distortion_angstrom_root_u": 18.3, "note": "The two charges differ in their bonds, so the distortion and any relaxation energy include that rebonding, which may have a barrier.", "from the edges of Si, eV": {"over_valence": -0.81, "under_conduction": 1.94}, "from the edges of amorphous HfO₂, eV": {"over_valence": 1.94, "under_conduction": 3.62}, "from the edges of amorphous SiO₂, eV": {"over_valence": 2.77, "under_conduction": 4.7}, "eV in a cell of twice the area": -0.74}}, {"charges": "+2/+1", "eV": {"HSE06": -1.71, "HISS": -1.47, "TASK": -1.4, "r²SCAN": -1.82}, "against Si": {"under the valence edge": ["HSE06", "HISS", "TASK", "r²SCAN"]}, "in_HSE06": {"both_charges_can_be_the_lowest": false, "mass_weighted_distortion_angstrom_root_u": 25.0, "note": "The two charges differ in their bonds, so the distortion and any relaxation energy include that rebonding, which may have a barrier.", "from the edges of Si, eV": {"over_valence": -1.71, "under_conduction": 2.84}, "from the edges of amorphous HfO₂, eV": {"over_valence": 1.03, "under_conduction": 4.52}, "from the edges of amorphous SiO₂, eV": {"over_valence": 1.87, "under_conduction": 5.6}, "at the fixed atoms of charge +2": {"vertical_level_eV": 1.7, "relaxation_energy_eV": 3.42}, "eV in a cell of twice the area": -1.39}}, {"charges": "+1/0", "eV": {"HSE06": 3.39, "HISS": 3.54, "TASK": 2.68, "r²SCAN": 2.89}, "against Si": {"over the conduction edge": ["HSE06", "HISS", "TASK", "r²SCAN"]}, "in_HSE06": {"both_charges_can_be_the_lowest": false, "mass_weighted_distortion_angstrom_root_u": 29.7, "note": "The two charges differ in their bonds, so the distortion and any relaxation energy include that rebonding, which may have a barrier.", "from the edges of Si, eV": {"over_valence": 3.39, "under_conduction": -2.27}, "from the edges of amorphous HfO₂, eV": {"over_valence": 6.14, "under_conduction": -0.58}, "from the edges of amorphous SiO₂, eV": {"over_valence": 6.98, "under_conduction": 0.5}, "eV in a cell of twice the area": 2.85}}, {"charges": "+1/−1", "eV": {"HSE06": 2.47, "HISS": 2.7, "TASK": 1.97, "r²SCAN": 2.19}, "against Si": {"over the conduction edge": ["HSE06", "HISS", "TASK", "r²SCAN"]}, "in_HSE06": {"both_charges_can_be_the_lowest": true, "mass_weighted_distortion_angstrom_root_u": 30.4, "note": "The two charges differ in their bonds, so the distortion and any relaxation energy include that rebonding, which may have a barrier.", "from the edges of Si, eV": {"over_valence": 2.47, "under_conduction": -1.34}, "from the edges of amorphous HfO₂, eV": {"over_valence": 5.22, "under_conduction": 0.34}, "from the edges of amorphous SiO₂, eV": {"over_valence": 6.05, "under_conduction": 1.42}, "eV in a cell of twice the area": 2.18}}, {"charges": "0/−1", "eV": {"HSE06": 1.55, "HISS": 1.86, "TASK": 1.26, "r²SCAN": 1.48}, "against Si": {"over the conduction edge": ["HSE06", "HISS", "TASK", "r²SCAN"]}, "in_HSE06": {"both_charges_can_be_the_lowest": false, "from the edges of Si, eV": {"over_valence": 1.55, "under_conduction": -0.42}, "from the edges of amorphous HfO₂, eV": {"over_valence": 4.29, "under_conduction": 1.26}, "from the edges of amorphous SiO₂, eV": {"over_valence": 5.13, "under_conduction": 2.34}, "at the fixed atoms of charge −1": {"vertical_level_eV": 0.81, "relaxation_energy_eV": 0.74}, "eV in a cell of twice the area": 1.51}}], "U = E(q+1) + E(q−1) − 2E(q), in eV, by q": {"+2": {"HSE06": -1.8, "HISS": -1.56, "TASK": -1.15, "r²SCAN": -1.58}, "+1": {"HSE06": 5.1, "HISS": 5.01, "TASK": 4.07, "r²SCAN": 4.71}, "0": {"HSE06": -1.85, "HISS": -1.68, "TASK": -1.41, "r²SCAN": -1.41}}, "charge_states": [{"charge": "+3", "formation_energy_eV": {"HSE06": 1.63, "HISS": 1.26, "r²SCAN": 2.45}, "in_HSE06": {"net_spin_moment_mu_B": 0, "atoms": [{"atom": "B290", "bonds_angstrom": {"O236": 1.231, "O167": 1.278}, "bond_angles_degrees": [165.2], "iao_charge": 0.79}, {"atom": "Si130", "bonds_angstrom": {"O282": 1.569, "O248": 1.631, "O189": 1.647, "O168": 1.764}, "bond_angles_degrees": [87.0, 99.6, 108.0, 115.8, 120.6, 123.0], "iao_charge": 1.74, "iao_charge_in_the_clean_stack": 1.79}, {"atom": "O167", "bonds_angstrom": {"B290": 1.278, "Si286": 1.685}, "bond_angles_degrees": [113.7], "iao_charge": -0.6, "iao_charge_in_the_clean_stack": -0.91}, {"atom": "O236", "bonds_angstrom": {"B290": 1.231, "Hf198": 2.229}, "bond_angles_degrees": [162.0], "iao_charge": -0.56, "iao_charge_in_the_clean_stack": -0.88}, {"atom": "Hf148", "bonds_angstrom": {"O128": 1.935, "O230": 1.96, "O175": 2.039, "O143": 2.144, "O251": 2.246, "O219": 2.405}, "iao_charge": 1.59, "iao_charge_in_the_clean_stack": 1.58}, {"atom": "O278", "bonds_angstrom": {"Hf231": 1.913, "Hf190": 2.079}, "bond_angles_degrees": [109.7], "iao_charge": -0.73, "iao_charge_in_the_clean_stack": -0.74}, {"atom": "Hf150", "bonds_angstrom": {"O274": 1.971, "O234": 2.009, "O224": 2.05, "O154": 2.115, "O265": 2.154}, "iao_charge": 1.63, "iao_charge_in_the_clean_stack": 1.61}, {"atom": "O207", "bonds_angstrom": {"Hf213": 1.999, "Hf172": 2.213, "Hf267": 2.258}, "bond_angles_degrees": [88.8, 102.4, 139.7], "iao_charge": -0.79, "iao_charge_in_the_clean_stack": -0.84}], "new_bonds_angstrom": {"Si130–O168": 1.76, "Si130–O248": 1.63, "O167–B290": 1.28, "O173–Hf231": 2.46, "O236–B290": 1.23}, "broken_bonds_angstrom": {"Si130–O167": 3.89, "Si130–O236": 2.71, "Hf148–O278": 2.92, "Hf150–O207": 3.09, "Hf158–O207": 2.86, "O248–Hf252": 3.36}, "largest_move_of_a_host_atom_angstrom": {"within 5 Å": 1.72, "beyond": 0.63}, "included_correction_for_periodic_images_eV": -0.95, "near_atoms_angstrom": {"O236": [0.8, -0.12, 0.68], "B290": [0.22, -0.71, 1.59], "O139": [-0.91, 1.09, -1.94], "Hf198": [2.32, 1.04, -0.46], "O282": [0.1, -2.4, -1.06], "Hf183": [-2.46, 0.63, -0.73], "O262": [-2.26, -1.51, 0.23], "O167": [-0.65, -1.27, 2.35], "O248": [2.45, -1.04, -1.1], "Si130": [1.61, -2.36, -0.62], "O272": [-2.48, 0.5, 1.55], "O163": [1.11, 2.69, -0.61], "Si286": [-2.23, -1.13, 1.78], "O191": [1.8, 1.16, -2.55], "O121": [-2.42, -0.85, -2.17], "O256": [2.84, 1.4, 1.36], "O189": [1.71, -2.99, 0.89], "Hf213": [-1.85, -2.76, -1.54], "Hf172": [-1.02, -0.35, -3.61], "O212": [0.89, -1.1, -3.56], "O207": [-1.27, -2.54, -3.44], "O168": [2.73, -3.62, -1.13], "Hf267": [0.57, -2.8, -4.72], "O224": [-3.87, -2.26, -4.88], "O274": [-0.93, -4.14, -5.48], "O234": [-3.06, -5.07, -4.25], "Hf150": [-2.85, -3.79, -5.79], "O251": [-4.11, 0.13, -7.58], "O143": [4.3, -0.42, -7.48], "O219": [5.23, 2.2, -6.84], "O265": [-3.97, -2.92, -7.4], "O175": [3.31, 1.74, -8.52], "O154": [-3.2, -5.31, -7.21], "Hf148": [5.15, 0.95, -8.89], "O230": [-4.07, 1.76, -9.53], "O128": [4.97, 0.07, -10.61], "Hf190": [-3.77, 3.06, -11.07], "O278": [5.2, 3.46, -10.37], "Hf231": [4.33, 4.69, -11.55]}}, "change of HSE06's formation energy in a cell of twice the area, eV": 0.35}, {"charge": "+2", "formation_energy_eV": {"HSE06": 1.72, "HISS": 1.34, "r²SCAN": 2.21}, "in_HSE06": {"net_spin_moment_mu_B": 1, "atoms": [{"atom": "B290", "bonds_angstrom": {"O236": 1.35, "O256": 1.376}, "bond_angles_degrees": [111.1], "iao_charge": 0.47}, {"atom": "Hf150", "bonds_angstrom": {"O274": 1.974, "O234": 2.005, "O224": 2.039, "O154": 2.13, "O265": 2.172}, "iao_charge": 1.63, "iao_charge_in_the_clean_stack": 1.61}, {"atom": "O207", "bonds_angstrom": {"Hf213": 2.015, "Hf172": 2.244, "Hf267": 2.306, "Hf158": 2.773}, "bond_angles_degrees": [79.0, 87.4, 89.7, 101.7, 144.4, 166.4], "iao_charge": -0.81, "iao_charge_in_the_clean_stack": -0.84}, {"atom": "O248", "bonds_angstrom": {"Hf198": 1.943, "Hf279": 1.962}, "bond_angles_degrees": [109.1], "iao_charge": -0.73, "iao_charge_in_the_clean_stack": -0.76}, {"atom": "Hf252", "bonds_angstrom": {"O177": 1.984, "O261": 1.991, "O226": 2.023, "O227": 2.105, "O168": 2.153}, "iao_charge": 1.65, "iao_charge_in_the_clean_stack": 1.65}], "new_bonds_angstrom": {"O236–B290": 1.35, "O256–B290": 1.38}, "broken_bonds_angstrom": {"Hf150–O207": 3.03, "O248–Hf252": 3.0}, "largest_move_of_a_host_atom_angstrom": {"within 5 Å": 0.87, "beyond": 0.54}, "hirshfeld_spins": {"B290": 0.73}, "hyperfine_couplings_MHz": [{"atom": "B290", "isotope": "B-11", "isotropic": 788.7, "principal_values": [751.3, 756.6, 858.3]}, {"atom": "O256", "isotope": "O-17", "isotropic": -56.7, "principal_values": [-76.4, -49.4, -44.3]}, {"atom": "O236", "isotope": "O-17", "isotropic": -40.5, "principal_values": [-65.5, -31.5, -24.4]}, {"atom": "Hf198", "isotope": "Hf-177", "isotropic": 24.8, "principal_values": [22.8, 23.6, 28.1]}], "localised_orbitals": [{"eV": 1.57, "spin": "down", "filling": 0.0, "share_on_the_near_atoms": 0.92, "largest_shares": {"B290": 0.6}}], "included_correction_for_periodic_images_eV": -0.31, "near_atoms_angstrom": {"O236": [1.21, -0.65, 0.8], "Si130": [0.38, -2.12, 0.67], "O282": [-0.28, -2.21, -0.76], "O139": [-0.92, 1.01, -1.95], "B290": [1.7, -0.05, 1.9], "Hf198": [2.37, 0.89, -0.7], "Hf183": [-2.51, 0.56, -0.78], "O167": [-0.75, -1.92, 1.82], "O272": [-2.22, 0.43, 1.6], "O163": [1.05, 2.56, -0.68], "Si286": [-2.22, -1.27, 1.66], "O262": [-2.71, -1.45, 0.13], "O256": [2.44, 1.06, 1.58], "O248": [2.82, -0.9, -1.3], "O191": [1.81, 1.14, -2.62], "O121": [-2.47, -0.88, -2.26], "Hf172": [-1.02, -0.41, -3.63], "Hf213": [-2.05, -2.8, -1.58], "O212": [0.87, -1.19, -3.56], "Hf279": [2.81, -0.95, -3.26], "O207": [-1.29, -2.63, -3.44], "O168": [2.97, -3.85, -1.18], "O177": [-4.06, -2.81, -2.07], "Hf267": [0.61, -2.87, -4.72], "O261": [5.06, -2.77, 0.39], "O226": [4.8, -1.48, -2.88], "Hf252": [4.92, -3.03, -1.58], "Hf158": [-1.09, -5.4, -3.59], "O224": [-3.82, -2.24, -4.96], "O274": [-0.88, -4.19, -5.5], "O227": [4.72, -4.75, -2.77], "O234": [-3.05, -5.04, -4.28], "Hf150": [-2.79, -3.78, -5.81], "O265": [-3.91, -2.91, -7.45], "O154": [-3.19, -5.31, -7.23]}}, "change of HSE06's formation energy in a cell of twice the area, eV": 0.17}, {"charge": "+1", "formation_energy_eV": {"HSE06": 0.01, "HISS": -0.13, "r²SCAN": 0.4}, "in_HSE06": {"net_spin_moment_mu_B": 0, "atoms": [{"atom": "B290", "bonds_angstrom": {"O167": 1.363, "O236": 1.375, "O189": 1.377}, "bond_angles_degrees": [116.7, 117.3, 125.7], "iao_charge": 0.66}, {"atom": "Si130", "bonds_angstrom": {"O282": 1.606, "O189": 1.642, "O248": 1.688, "Si281": 2.318}, "bond_angles_degrees": [96.6, 103.6, 110.0, 111.3, 114.1, 121.5], "iao_charge": 1.31, "iao_charge_in_the_clean_stack": 1.79}, {"atom": "O167", "bonds_angstrom": {"B290": 1.363, "Si286": 1.613}, "bond_angles_degrees": [117.5], "iao_charge": -0.7, "iao_charge_in_the_clean_stack": -0.91}, {"atom": "O236", "bonds_angstrom": {"B290": 1.375, "Hf183": 2.249, "Hf198": 2.408}, "bond_angles_degrees": [102.0, 124.9, 130.8], "iao_charge": -0.7, "iao_charge_in_the_clean_stack": -0.88}, {"atom": "Hf148", "bonds_angstrom": {"O128": 1.957, "O230": 1.97, "O175": 2.022, "O143": 2.125, "O251": 2.181, "O219": 2.365}, "iao_charge": 1.57, "iao_charge_in_the_clean_stack": 1.58}, {"atom": "O278", "bonds_angstrom": {"Hf231": 1.889, "Hf190": 2.053}, "bond_angles_degrees": [111.4], "iao_charge": -0.71, "iao_charge_in_the_clean_stack": -0.74}, {"atom": "Hf150", "bonds_angstrom": {"O274": 1.938, "O234": 1.999, "O224": 2.026, "O154": 2.159, "O265": 2.175}, "iao_charge": 1.6, "iao_charge_in_the_clean_stack": 1.61}, {"atom": "O207", "bonds_angstrom": {"Hf213": 2.015, "Hf158": 2.174, "Hf267": 2.231}, "bond_angles_degrees": [89.6, 101.4, 142.4], "iao_charge": -0.8, "iao_charge_in_the_clean_stack": -0.84}], "new_bonds_angstrom": {"Si130–O248": 1.69, "Si130–Si281": 2.32, "O167–B290": 1.36, "O173–Hf231": 2.51, "Hf183–O236": 2.25, "O189–Hf198": 2.81, "O189–B290": 1.38, "O236–B290": 1.38}, "broken_bonds_angstrom": {"Si130–O167": 3.36, "Si130–O236": 3.03, "Hf148–O278": 3.1, "Hf150–O207": 3.15, "O156–Hf161": 2.88, "O189–Si281": 3.47, "O248–Hf252": 3.59}, "largest_move_of_a_host_atom_angstrom": {"within 5 Å": 2.03, "beyond": 0.7}, "included_correction_for_periodic_images_eV": -0.14, "near_atoms_angstrom": {"O236": [-0.17, 0.42, 0.29], "B290": [0.14, -0.5, 1.27], "O189": [1.39, -1.07, 1.23], "Hf198": [2.02, 1.07, -0.48], "Hf183": [-2.2, 0.68, -0.65], "O282": [0.04, -2.39, -0.64], "O167": [-0.73, -0.99, 2.19], "Si130": [1.5, -2.09, -0.06], "O139": [-0.98, 1.4, -2.1], "O248": [2.35, -1.03, -1.06], "O262": [-2.47, -1.45, 0.26], "Si286": [-2.3, -1.03, 1.8], "O121": [-2.13, -0.81, -2.15], "O163": [1.07, 2.92, -0.7], "O256": [2.52, 1.47, 1.33], "O272": [-2.73, 0.57, 1.61], "O191": [1.65, 1.26, -2.56], "Hf213": [-1.8, -2.72, -1.37], "O212": [0.84, -1.16, -3.34], "O207": [-1.21, -2.94, -3.29], "Si281": [2.46, -4.19, 0.14], "Hf267": [0.56, -2.76, -4.63], "Hf158": [-1.1, -5.11, -3.45], "O224": [-3.8, -2.34, -4.9], "O274": [-0.96, -4.06, -5.5], "O234": [-3.04, -5.17, -4.25], "Hf150": [-2.87, -3.9, -5.79], "O143": [4.29, -0.51, -7.4], "O251": [-4.11, -0.01, -7.59], "O219": [5.26, 2.09, -6.86], "O265": [-4.03, -3.04, -7.41], "O175": [3.37, 1.64, -8.52], "O154": [-3.15, 5.48, -7.31], "Hf148": [5.17, 0.78, -8.83], "O230": [-4.12, 1.7, -9.52], "O128": [4.99, -0.04, -10.6], "Hf190": [-3.78, 3.01, -11.04], "O278": [5.22, 3.46, -10.39], "Hf231": [4.35, 4.67, -11.56]}}, "change of HSE06's formation energy in a cell of twice the area, eV": 0.49, "higher_forms_without_the_electronic_search": {"HSE06": [{"eV_higher": 0.07, "net_spin_moment_mu_B": 0, "new_bonds_angstrom": {"Si130–O248": 1.69, "Si130–B290": 1.97, "O167–B290": 1.37, "O173–Hf231": 2.51, "Hf183–O236": 2.21, "O236–B290": 1.37}, "broken_bonds_angstrom": {"Si130–O167": 2.89, "Si130–O236": 2.76, "Hf148–O278": 3.07, "Hf150–O207": 3.04, "O248–Hf252": 3.66}}], "r²SCAN": [{"eV_higher": 0.1, "net_spin_moment_mu_B": 0, "new_bonds_angstrom": {"Si130–O248": 1.69, "Si130–B290": 1.97, "Hf161–O186": 2.39, "O167–B290": 1.38, "O173–Hf231": 2.53, "Hf183–O236": 2.21, "O236–B290": 1.37}, "broken_bonds_angstrom": {"Si130–O167": 2.89, "Si130–O236": 2.77, "Hf148–O278": 3.02, "Hf150–O207": 3.09, "O248–Hf252": 3.65}}, {"eV_higher": 0.5, "net_spin_moment_mu_B": 0, "new_bonds_angstrom": {"Si130–O248": 1.67, "Hf161–O186": 2.37, "O167–B290": 1.37, "O173–Hf231": 2.52, "Hf183–O236": 2.17, "O236–B290": 1.36, "Si286–B290": 2.01}, "broken_bonds_angstrom": {"Si130–O236": 3.04, "Hf148–O278": 3.02, "Hf150–O207": 3.22, "O167–Si286": 3.1, "O248–Hf252": 3.69}}, {"eV_higher": 1.02, "net_spin_moment_mu_B": 0, "new_bonds_angstrom": {"Si130–O248": 1.66, "Hf161–O186": 2.38, "O167–B290": 1.37, "O173–Hf231": 2.56, "Hf183–B290": 2.52, "O236–B290": 1.42}, "broken_bonds_angstrom": {"Si130–O167": 3.11, "Hf148–O278": 2.89, "Hf150–O207": 3.11, "Hf183–O262": 2.91, "O248–Hf252": 3.42}}, {"eV_higher": 1.17, "net_spin_moment_mu_B": 0, "new_bonds_angstrom": {"Si130–B290": 2.0, "Hf161–O186": 2.48, "Hf183–O236": 2.15, "O236–B290": 1.33, "O256–B290": 1.47}, "broken_bonds_angstrom": {"Si130–O236": 2.74, "Hf150–O207": 2.89, "Hf172–O207": 2.86, "O248–Hf252": 3.43}}, {"eV_higher": 1.59, "net_spin_moment_mu_B": 0, "new_bonds_angstrom": {"Si130–O248": 1.69, "Hf161–O186": 2.45, "O167–B290": 1.2, "O173–Hf231": 2.55, "Si286–B290": 1.98}, "broken_bonds_angstrom": {"Si130–O167": 3.73, "Hf148–O278": 2.94, "O167–Si286": 3.17, "O248–Hf252": 3.32}}, {"eV_higher": 1.8, "net_spin_moment_mu_B": 0, "new_bonds_angstrom": {"Hf161–O186": 2.57, "O236–B290": 1.46, "O256–B290": 1.34, "Si287–B290": 2.01}, "broken_bonds_angstrom": {"Hf150–O207": 2.99, "O256–Si287": 2.62}}, {"eV_higher": 2.45, "net_spin_moment_mu_B": 0, "new_bonds_angstrom": {"Hf183–B290": 2.46, "O236–B290": 1.28}}, {"eV_higher": 2.55, "net_spin_moment_mu_B": 0, "new_bonds_angstrom": {"O236–B290": 1.47, "O256–B290": 1.5}}, {"eV_higher": 2.79, "net_spin_moment_mu_B": 0, "new_bonds_angstrom": {"O236–B290": 1.32}}]}}, {"charge": "0", "formation_energy_eV": {"HSE06": 3.4, "HISS": 3.41, "r²SCAN": 3.29}, "in_HSE06": {"net_spin_moment_mu_B": 1, "atoms": [{"atom": "B290", "bonds_angstrom": {"O236": 1.334, "Hf183": 2.472}, "bond_angles_degrees": [149.8], "iao_charge": -0.14}], "new_bonds_angstrom": {"Hf183–B290": 2.47, "O236–B290": 1.33}, "largest_move_of_a_host_atom_angstrom": {"within 5 Å": 0.48, "beyond": 0.23}, "hirshfeld_spins": {"B290": 0.4, "Hf198": 0.22, "O236": 0.1, "Hf183": 0.08}, "hyperfine_couplings_MHz": [{"atom": "Hf198", "isotope": "Hf-177", "isotropic": 90.0, "principal_values": [77.3, 84.0, 108.6]}, {"atom": "B290", "isotope": "B-11", "isotropic": 23.5, "principal_values": [-15.2, -10.6, 96.3]}, {"atom": "Si130", "isotope": "Si-29", "isotropic": -61.4, "principal_values": [-68.9, -57.8, -57.5]}, {"atom": "O236", "isotope": "O-17", "isotropic": -44.4, "principal_values": [-65.7, -36.1, -31.4]}], "localised_orbitals": [{"eV": -2.93, "spin": "up", "filling": 1.0, "share_on_the_near_atoms": 0.78, "largest_shares": {"B290": 0.38, "O139": 0.15, "O163": 0.06}}, {"eV": -2.51, "spin": "down", "filling": 1.0, "share_on_the_near_atoms": 0.82, "largest_shares": {"B290": 0.47, "O139": 0.12}}, {"eV": -0.11, "spin": "up", "filling": 1.0, "share_on_the_near_atoms": 0.94, "largest_shares": {"B290": 0.48, "Hf198": 0.13, "O236": 0.09}}, {"eV": 2.22, "spin": "down", "filling": 0.0, "share_on_the_near_atoms": 0.89, "largest_shares": {"B290": 0.38, "Hf198": 0.16, "Hf183": 0.11, "O236": 0.06}}], "included_correction_for_periodic_images_eV": 0.0, "near_atoms_angstrom": {"B290": [0.0, 0.0, 0.0], "O236": [0.91, -0.9, 0.38], "Hf183": [-2.3, 0.53, -0.74], "Si130": [0.21, -2.41, 0.69], "Hf198": [2.38, 0.76, -0.56], "O139": [-1.03, 1.21, -2.19], "O272": [-2.34, 0.35, 1.67], "O167": [-0.85, -2.05, 1.87], "O163": [1.14, 2.63, -0.78], "O282": [-0.51, -2.88, -0.63], "Si286": [-2.3, -1.34, 1.64], "O256": [2.62, 1.13, 1.35], "O262": [-2.79, -1.51, 0.12], "O191": [1.81, 1.03, -2.6], "O121": [-2.27, -0.93, -2.3], "O248": [3.08, -1.04, -1.31], "O212": [0.73, -1.34, -3.37]}}, "change of HSE06's formation energy in a cell of twice the area, eV": -0.06, "higher_forms_without_the_electronic_search": {"r²SCAN": [{"eV_higher": 0.57, "net_spin_moment_mu_B": 1, "new_bonds_angstrom": {"Si130–B290": 2.07, "Hf161–O186": 2.64, "O167–B290": 1.25, "Si286–B290": 2.02}, "broken_bonds_angstrom": {"Si130–O167": 3.06, "O167–Si286": 2.92, "Hf172–O207": 2.83}}]}}, {"charge": "−1", "formation_energy_eV": {"HSE06": 4.94, "HISS": 5.26, "r²SCAN": 4.77}, "in_HSE06": {"net_spin_moment_mu_B": 0, "atoms": [{"atom": "B290", "bonds_angstrom": {"O236": 1.388, "Hf198": 2.362, "Hf183": 2.429}, "bond_angles_degrees": [67.6, 142.0, 146.9], "iao_charge": -0.31}], "new_bonds_angstrom": {"Hf183–B290": 2.43, "Hf198–B290": 2.36, "O236–B290": 1.39}, "largest_move_of_a_host_atom_angstrom": {"within 5 Å": 0.49, "beyond": 0.21}, "hirshfeld_spins": {"B290": 0.1, "Hf198": 0.06, "O236": 0.02}, "localised_orbitals": [{"eV": -2.45, "spin": "up", "filling": 1.0, "share_on_the_near_atoms": 0.83, "largest_shares": {"B290": 0.46, "O139": 0.12, "Hf183": 0.07}}, {"eV": 0.41, "spin": "up", "filling": 1.0, "share_on_the_near_atoms": 0.94, "largest_shares": {"B290": 0.47, "Hf198": 0.18}}, {"eV": 0.97, "spin": "down", "filling": 0.76, "share_on_the_near_atoms": 0.94, "largest_shares": {"B290": 0.45, "Hf198": 0.19, "Hf183": 0.08}}], "included_correction_for_periodic_images_eV": -0.1, "near_atoms_angstrom": {"B290": [0.03, 0.02, -0.08], "O236": [0.94, -0.94, 0.33], "Hf198": [2.26, 0.67, -0.5], "Hf183": [-2.26, 0.51, -0.72], "Si130": [0.21, -2.4, 0.67], "O139": [-1.05, 1.22, -2.22], "O167": [-0.83, -2.04, 1.88], "O272": [-2.34, 0.35, 1.68], "O163": [1.14, 2.67, -0.82], "O282": [-0.54, -2.94, -0.61], "Si286": [-2.27, -1.34, 1.63], "O256": [2.61, 1.1, 1.39], "O262": [-2.82, -1.54, 0.13], "O191": [1.79, 1.0, -2.6], "O121": [-2.27, -0.95, -2.3], "O248": [3.11, -1.08, -1.33], "O212": [0.73, -1.37, -3.37]}}, "change of HSE06's formation energy in a cell of twice the area, eV": -0.09, "higher_forms_without_the_electronic_search": {"HSE06": [{"eV_higher": 0.24, "net_spin_moment_mu_B": 0, "new_bonds_angstrom": {"Si130–B290": 2.0, "O167–B290": 1.27, "Si286–B290": 2.06}, "broken_bonds_angstrom": {"Si130–O167": 3.08, "Hf150–O207": 2.84, "O167–Si286": 2.89}}]}}], "agreement_of_the_functionals": {"formation_energies_of_one_sign": "4 of 5"}, "run_times": ["r²SCAN relaxation in our DFT code (289 atoms): 183 s on 16 vCPUs (AMD EPYC).", "search of the defect's forms with the learned potential PET-MAD, 2 runs (290 atoms): 438 to 1,265 s each on 16 vCPUs (Intel Xeon).", "r²SCAN single point with a search for lower states in our DFT code (289 atoms): 187 s on 32 vCPUs (AMD EPYC).", "r²SCAN rough single points on the proposed forms in our DFT code, 8 runs (290 atoms): 263 to 526 s each on 16 vCPUs (AMD EPYC 9755, Intel Xeon 6975P-C).", "r²SCAN relaxation in our DFT code, 39 runs (289 to 290 atoms): 12 to 71 s each on one H100.", "relaxations with a learned potential, and not DFT, 9 runs (290 atoms): 9 to 27 s each on one shared H100.", "r²SCAN single point with a search for lower states in our DFT code, 6 runs (290 atoms): 20 to 79 s each on one H100.", "HSE06 relaxation in our DFT code (289 atoms): 627 s on 32 vCPUs (AMD EPYC).", "HSE06 single point with a search for lower states in our DFT code (289 atoms): 73 s on one H200.", "HSE06 relaxation in our DFT code, 13 runs (290 to 579 atoms): 29 to 218 s each on one H100.", "HSE06 single point with a search for lower states in our DFT code, 8 runs (290 atoms): 69 to 407 s each on one H100.", "HISS single point with a search for lower states in our DFT code, 5 runs (290 atoms): 88 to 606 s each on one H100.", "HISS single point with a search for lower states in our DFT code (289 atoms): 122 s on one H200.", "TASK single point with a search for lower states in our DFT code, 5 runs (290 atoms): 20 to 106 s each on one H100.", "TASK single point with a search for lower states in our DFT code (289 atoms): 224 s on 32 vCPUs (AMD EPYC).", "HSE06 relaxation in our DFT code (578 atoms): 91 s on one H200."]}